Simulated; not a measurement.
{"formula": "Pr2Be2GeO7", "space_group": "P-42_1m", "property": "band gap", "method": {"name": "HSE06, without phonons or spin–orbit coupling", "program": "our DFT code"}, "notes": ["Real 4f levels can lie within the gap, and absorb light below it.", "The remaining notes are on the crystal's structure and ground state.", "Pr is calculated as trivalent, with its 4f electrons held in the core, so their moment and levels are left out. Its PAW file is pslibrary's, regenerated with an added f projector that was set by agreement with VASP.", "Pr's filled 4f level can really lie above the anions' bands, and narrow the gap greatly. Pr₂O₃'s measured optical gap is 3.9 eV (quoted by Boust et al., arXiv:2110.00400), while in our test HSE06 gave 5.3 with Pr's 4f shell frozen."], "structure": {"cell": {"a": 7.627, "c": 4.925}, "sites": [["Pr", "4e", 0.1597, 0.6597, 0.4956], ["Be", "4e", 0.367, 0.867, 0.0392], ["Ge", "2a", 0, 0, 0], ["O", "2c", 0, 0.5, 0.8324], ["O", "4e", 0.3583, 0.8583, 0.7196], ["O", "8f", 0.0769, 0.1732, 0.7987]], "relaxed_in": "r²SCAN", "starting_structure": "a measured one from the Crystallography Open Database"}, "values": {"band_gap_eV": 6.09, "gap_type": "direct", "valence_top_at": "Γ", "conduction_bottom_at": "Γ", "least_direct_gap_eV": 6.09}, "ground_state": {"method": "r²SCAN", "program": "our DFT code", "energy_above_hull_meV_per_atom": 0, "band_gap_eV": 5.03, "magnetic_order_without_4f_moments": "none"}, "notes_on_the_results": {"on_the_method": {"known_error": "In our tests on 19 crystals other than halides to which it gave over 6 eV, HSE06 missed the measured gap, mostly an edge of absorption, by 0.65 eV on average, and was usually too narrow."}}, "run_times": {"this_property": ["Our DFT code, HSE06 single point with band energies (24 atoms, 16 k-points, bands at 1 k-point): 40 s on 16 vCPUs (AMD EPYC)."]}}